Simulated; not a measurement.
{"formula": "V10Ge7", "space_group": "P-31m", "property": "magnetic moments under pressure", "method": {"name": "r²SCAN, from cells of slightly less and more volume with the shape and atoms relaxed, at 0 K", "program": "dft", "known_error": "In our tests of r²SCAN on three strongly magnetic metals, the net moment's fall with pressure was within 12% of the measured one in two of them, but three times too small in YFe₂, and in 29 crystals whose d ln m/d ln V was 1 or more, another meta-GGA found no magnetic order in half, and typically differed by a factor of two in the rest."}, "notes": ["The remaining notes are on the crystal's structure and ground state.", "r²SCAN can give a metal moments that are too large, or that the real one lacks, and can choose the wrong order."], "caution": "The crystal's structure or ground state is in some doubt; see the notes after the results.", "structure": {"cell": {"a": 7.399, "c": 5.048}, "sites": [["V", "2c", "1/3", "2/3", 0], ["V", "2d", "1/3", "2/3", 0.5], ["V", "6k", 0.2658, 0, 0.2707], ["Ge", "1a", 0, 0, 0], ["Ge", "6k", 0.3893, 0, 0.7539]], "relaxed_in": "r²SCAN", "starting_structure": "a guess, made by putting other elements into another crystal's structure, and relaxing or resizing it with learned potentials"}, "values": {"log_moment_slope_with_log_volume": 8.53, "hydrostatic_bulk_modulus_GPa": 123}, "ground_state": {"method": "r²SCAN", "program": "dft", "energy_above_hull_meV_per_atom": 27, "magnetic_order": "ferrimagnetic", "kind_of_order_is_decided_in_this_method": false}, "notes_on_the_results": {"notes": ["With 2% less and more volume (steps of 0.02 in ln V), and the shape and atoms relaxed, in the same magnetic order, the pressure changes by +2.58 and −2.34 GPa, which is a bulk modulus of 123 GPa. Each 1% of volume changes a by 0.31% and c by 0.37%.", "The integral of the spin density's size, which is 0.65 μB per atom, changes by −18.33% when squeezed and by +15.78% when stretched, so d ln m/d ln V is 8.53. The net moment changes by −0.118 and +0.161 μB per formula unit.", "The remaining notes are on the crystal's structure and ground state.", "The magnetic order is undecided, since the lowest states are too close to rank with confidence.", "In its magnetic order, a distortion strains the crystal by up to 0.5% and shifts atoms by up to 0.01 Å, which is averaged out in the structure that is given."]}, "run_times": {"this_property": ["r²SCAN relaxation in a fixed cell, 7 runs (17 atoms, 384 k-points, spin-polarised): from 67 s (2 steps) to 2.4 min (4 steps) on 16 vCPUs, summing to 12 min."]}}